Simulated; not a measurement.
{"formula": "PbYCuS3", "space_group": "Pnma", "property": "electronic permittivity and Born charges", "method": {"name": "HSE06 perturbation theory, with the ions held, on the structure from r²SCAN", "program": "dft", "known_error": "In our tests of HSE06 on 19 crystals without moments, the electronic permittivity was typically 2% from the measured one, and at worst 35% too low."}, "notes": ["The indices and the reflectance, at normal incidence, hold well below the gap and above the vibrations, and the polarisability is by Clausius and Mossotti's relation. A single permittivity is a mean over directions, and the single index and the reflectance follow from the mean electronic permittivity. The principal indices are listed lowest first, and the birefringence is their spread.", "Tensors have x along a and y in the plane of a and b, and a Born tensor is that of the atom at its site's listed position, with a row for each direction of the field. An element's sites are numbered in the structure's order.", "The structure's stability wasn't tested in HSE06.", "The values leave out spin–orbit coupling.", "The remaining notes are on the crystal's structure and ground state.", "r²SCAN puts Cu's and Ag's filled d levels too high, so such a compound's gap is typically 0.6 to 1.1 eV too narrow, and can close.", "With spin–orbit coupling a gap in r²SCAN is usually too narrow, so it needn't be nearer the real one than the gap without."], "caution": "Some of these results are doubtful; see the notes after them.", "structure": {"cell": {"a": 10.284, "b": 3.919, "c": 12.97}, "sites": [["Pb", "4c", 0.2187, 0.25, -0.0005], ["Y", "4c", 0.4801, 0.25, 0.2399], ["Cu", "4c", 0.2672, 0.25, 0.7213], ["S", "4c", 0.0947, 0.25, 0.6082], ["S", "4c", 0.2347, 0.25, 0.3256], ["S", "4c", 0.4532, 0.25, 0.6189]], "relaxed_in": "r²SCAN", "starting_structure": "a calculated one from the Materials Project"}, "values": {"electronic_permittivity": 7.91, "refractive_index": 2.81, "principal_refractive_indices": [2.758, 2.801, 2.879], "birefringence": 0.121, "reflectance_below_the_gap": 0.226, "electronic_polarisability_Å3_per_formula_unit": 21.8, "electronic_permittivity_tensor": [[7.61, 0, 0], [0, 8.29, 0], [0, 0, 7.84]], "born_charges_e": [{"site": "Pb", "mean": 4.15, "tensor": [[3.5, 0, 0], [0, 4.46, 0], [0.41, 0, 4.5]]}, {"site": "Y", "mean": 3.96, "tensor": [[4.54, 0, 0.82], [0, 4.18, 0], [-0.21, 0, 3.15]]}, {"site": "Cu", "mean": 0.58, "tensor": [[0.28, 0, -0.18], [0, 0.69, 0], [-0.14, 0, 0.78]]}, {"site": "S1", "mean": -2.82, "tensor": [[-2.45, 0, 1.21], [0, -3.35, 0], [0.83, 0, -2.66]]}, {"site": "S2", "mean": -2.82, "tensor": [[-3.0, 0, -0.5], [0, -2.72, 0], [-0.33, 0, -2.73]]}, {"site": "S3", "mean": -3.06, "tensor": [[-2.87, 0, -0.57], [0, -3.26, 0], [-0.09, 0, -3.04]]}]}, "ground_state": {"method": "r²SCAN", "program": "dft", "energy_above_hull_meV_per_atom": 0, "magnetic_order": "none"}, "notes_on_the_results": {"notes": ["Those differ slightly, which adds to the error of any difference between the runs, and can by itself fail a check.", "The field's first k-mesh was too coarse, so HSE06's response is from a finer one."]}, "run_times": {"this_property": ["HSE06 single point (24 atoms, 12 k-points): 24 s on 16 vCPUs (AMD EPYC).", "HSE06 DFPT permittivity and Born charges with their ground state (24 atoms, 12 k-points): 21 min on 32 vCPUs (AMD EPYC).", "r²SCAN DFPT permittivity and Born charges with their ground state (24 atoms, 12 k-points): 93 s on 16 vCPUs (AMD EPYC).", "r²SCAN DFPT permittivity and Born charges with their ground state (24 atoms, 40 k-points, further k-points of its own for the field's response): 96 s on 16 vCPUs (AMD EPYC).", "HSE06 DFPT permittivity and Born charges with their ground state (24 atoms, 63 k-points, further k-points of its own for the field's response): 8.0 min on 32 vCPUs (Intel Xeon).", "Together these used 16 vCPU-hours."]}}